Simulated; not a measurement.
{"formula": "AgCd2InS4", "space_group": "I-42m", "property": "point defect", "of": {"defect": "F on S's site"}, "method": {"name": "r²SCAN+rVV10 supercell at one k-point, searched from several starting structures in PBEsol, corrected for its size, and set against HSE06's band edges", "program": "VASP 6.6.1, with our DFT code for the band edges and the permittivity, and pydefect 0.10.1 for the correction", "known_error": "Twenty donors' levels were 0.15 eV from measured ones on average, but the seven deeper than 0.1 eV were 0.4 off and the worst 1.4; formation energies were 0.5 eV off for Schottky and Frenkel pairs, nearly all in halides, and a like calculation of neutral oxygen vacancies was 0.8 eV off."}, "notes": ["Charges from +1 to −1 were calculated, in a supercell of 48 atoms whose images lie 10.9 Å apart. There, at one mean-value k-point, away from Γ, VASP relaxed eight defect structures with PBEsol, and then, with r²SCAN+rVV10, the best at each charge that the defect held. A relaxation stops, often at its first step in the second functional, once it is predicted to gain under 4 meV more in the first or 8 meV in the second, and that gain is counted. One that runs out of steps may have up to 50 meV left. The size correction (after Kumagai and Oba) uses a static permittivity of 9.1 to 9.3 by axis.", "F₂ is taken as no richer than at 1000 K and 1 bar, and all else is at 0 K.", "Only the nearest neighbours are listed, so longer bonds may be left out.", "The remaining notes are on the crystal's structure and ground state.", "r²SCAN+rVV10 puts Cu's and Ag's filled d levels too high, so such a compound's gap is typically 0.6 to 1.1 eV too narrow, and can close."], "structure": {"cell": {"a": 5.864, "c": 11.463}, "sites": [["Ag", "2a", 0, 0, 0], ["Cd", "4d", 0, 0.5, 0.25], ["In", "2b", 0, 0, 0.5], ["S", "8i", 0.2444, 0.2444, 0.377]], "relaxed_in": "r²SCAN+rVV10", "starting_structure": "a calculated one from the Alexandria database"}, "values": {"host_band_gap_eV": 1.76, "stable_charges": [1, -1], "transition_levels": [{"charges": "+1/-1", "above_valence_band_eV": 1.57, "below_conduction_band_eV": 0.19}], "formation_energy_with_fermi_level_at_valence_band_top_eV": {"+1": 0.28, "-1": 3.42}, "formation_energy_with_fermi_level_in_mid_gap_eV": 1.16, "growth_for_these_energies": {"favours_the_defect": "most", "chemical_potentials_from_elements_at_0_K_eV": {"F": -3.24, "S": -0.32}, "in_equilibrium_with": ["elemental Ag", "solid CdS from the Materials Project", "solid CdIn₂S₄ from the Materials Project", "solid InF₃ from the Materials Project"]}}, "ground_state": {"method": "r²SCAN+rVV10", "program": "our DFT code", "energy_above_hull_meV_per_atom": 5, "magnetic_order": "none"}, "notes_on_the_results": {"notes": ["Aligned by the mean electrostatic potential, HSE06's valence-band top lies 0.43 eV below r²SCAN+rVV10's, and its conduction-band bottom 0.25 eV above r²SCAN+rVV10's, whose gap is 1.08 eV with the supercell's settings. Unless it is said below, a deep level stays put while those edges move, so its depth changes by that edge's shift.", "The level (+1/−1) takes more than one electron at once (negative U), and there the charge 0 lies 0.17 eV higher by a hydrogen-like estimate.", "At a charge of +1, it has 1 In at 2.16 Å and 2 Cd at 2.47 to 2.51 Å, where S had 1 In at 2.47 Å, 2 Cd at 2.53 Å and 1 Ag at 2.55 Å (of which 1 Ag is now 3.58 Å away), and lies 0.5 Å off the site. At a charge of −1, it has 2 Cd at 2.19 to 2.35 Å and 1 Ag at 2.48 Å, where S had 1 In at 2.47 Å, 2 Cd at 2.53 Å and 1 Ag at 2.55 Å (of which 1 In is now 3.05 Å away), and lies 1.1 Å off the site.", "These energies put the crystal 5 meV per atom above its competing phases of other formulas, which is within the functional's error, so it is taken as level with them, which narrows the chemical potentials' range or fixes them."]}, "run_times": {"this_property": ["Our DFT code, r²SCAN single point, 2 runs (8 atoms): 9 s (75 k-points) and 10 s (200 k-points) on 4 vCPUs (AMD EPYC).", "Our DFT code, r²SCAN single point with band energies, 3 runs (8 atoms): from 7 s (75 k-points, bands at 3 k-points) to 15 s (75 k-points, bands at 49 k-points) on 4 vCPUs (AMD EPYC), summing to 32 s.", "Our DFT code, HSE06 single point (8 atoms, 75 k-points): 25 s on 16 vCPUs (AMD EPYC).", "Our DFT code, r²SCAN DFPT Γ-point phonons, permittivity and Born charges with their ground state (8 atoms, 147 k-points, 8×8×8 k-mesh for the density and further k-points of its own for the field's response): 71 s on 16 vCPUs (AMD EPYC).", "pydefect, finite-size charge corrections, 8 runs: 2 to 3 s each on 4 vCPUs, summing to 22 s.", "Its runs, timed or not, include those on the perfect crystal, and any on an element, but not those behind its hull of competing phases."]}}